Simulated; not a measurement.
{"formula": "TlCrO4", "space_group": "Pnma", "property": "electric field gradients and quadrupole couplings", "method": {"name": "r²SCAN", "program": "dft", "known_error": "In our tests on 74 crystals, 83 quadrupole couplings of various elements lay typically 10% from the measured ones, and within 25% four times in five, though small ones can be far off."}, "notes": ["The gradients are for atoms at rest. Vzz is the tensor's principal value of largest size. A coupling is the size of eQVzz/h, for the isotope's tabulated quadrupole moment Q (Stone, IAEA, INDC(NDS)-0833, 2021). A site's number counts its element's sites in the structure's order.", "Spin–orbit coupling is left out, which can move the gradients at and beside Tl. In our tests it moved some heavy elements' by next to nothing, and Bi's in Bi₂Se₃ by over half.", "We haven't compared a gradient at Tl1 and Tl2 with measurement, so the known error doesn't cover it.", "The remaining notes are on the crystal's structure and ground state.", "The gap in r²SCAN is typically 20 to 30% too narrow, by our tests."], "caution": "Some of these results are doubtful; see the notes after them.", "structure": {"cell": {"a": 14.868, "b": 5.702, "c": 8.711}, "sites": [["Tl", "4c", 0.1063, 0.25, 0.1796], ["Tl", "4c", 0.3717, 0.25, 0.0466], ["Cr", "4c", 0.0323, 0.25, 0.7791], ["Cr", "4c", 0.2851, 0.25, 0.4804], ["O", "4c", 0.0221, 0.25, 0.9665], ["O", "4c", 0.1343, 0.25, 0.7279], ["O", "4c", 0.1833, 0.25, 0.4034], ["O", "4c", 0.3589, 0.25, 0.3488], ["O", "8d", 0.0183, 0.5128, 0.2962], ["O", "8d", 0.2036, 0.5096, 0.0874]], "relaxed_in": "r²SCAN", "starting_structure": "a calculated one from the Materials Project"}, "values": {"sites": {"Tl1": {"Vzz_1e21_V_per_m2": -5.55, "asymmetry": 0.62}, "Tl2": {"Vzz_1e21_V_per_m2": -5.5, "asymmetry": 0.81}, "Cr1": {"Vzz_1e21_V_per_m2": -1.33, "asymmetry": 0.54, "isotope": "53Cr", "quadrupole_coupling_size_MHz": 4.82, "highest_NQR_line_MHz": 2.52}, "Cr2": {"Vzz_1e21_V_per_m2": 0.42, "asymmetry": 0.91, "isotope": "53Cr", "quadrupole_coupling_size_MHz": 1.51, "highest_NQR_line_MHz": 0.853}, "O1": {"Vzz_1e21_V_per_m2": 4.79, "asymmetry": 0.39, "Vzz_axis": "at 19° to its shortest bond (to Cr)", "isotope": "17O", "quadrupole_coupling_size_MHz": 2.97, "highest_NQR_line_MHz": 0.865}, "O2": {"Vzz_1e21_V_per_m2": 1.51, "asymmetry": 0.45, "Vzz_axis": "towards a neighbouring Cr", "isotope": "17O", "quadrupole_coupling_size_MHz": 0.932, "highest_NQR_line_MHz": 0.27}, "O3": {"Vzz_1e21_V_per_m2": 5.73, "asymmetry": 0.2, "Vzz_axis": "at 14° to its shortest bond (to Cr)", "isotope": "17O", "quadrupole_coupling_size_MHz": 3.54, "highest_NQR_line_MHz": 1.05}, "O4": {"Vzz_1e21_V_per_m2": 1.73, "asymmetry": 0.13, "Vzz_axis": "at 16° to its shortest bond (to Cr)", "isotope": "17O", "quadrupole_coupling_size_MHz": 1.07, "highest_NQR_line_MHz": 0.32}, "O5": {"Vzz_1e21_V_per_m2": 5.85, "asymmetry": 0.61, "Vzz_axis": "at 31° to its shortest bond (to Cr)", "isotope": "17O", "quadrupole_coupling_size_MHz": 3.62, "highest_NQR_line_MHz": 1.02}, "O6": {"Vzz_1e21_V_per_m2": 6.54, "asymmetry": 0.48, "Vzz_axis": "at 19° to its shortest bond (to Cr)", "isotope": "17O", "quadrupole_coupling_size_MHz": 4.05, "highest_NQR_line_MHz": 1.17}}}, "ground_state": {"method": "r²SCAN", "program": "dft", "energy_above_hull_meV_per_atom": 0, "magnetic_order": "none"}, "notes_on_the_results": {"notes": ["By Löwdin's projections, O3's p orbital along the axis of Vzz holds 1.48 electrons, and the two across it 1.64 each on average; O5's p orbital along the axis of Vzz holds 1.49 electrons, and the two across it 1.64 each on average; O6's p orbital along the axis of Vzz holds 1.48 electrons, and the two across it 1.65 each on average. These counts move charge from anions to cations, so they compare only between sites with like neighbours, and to about 0.03 electron. In our tests an imbalance of under 0.2 electron followed the gradient poorly.", "Where the asymmetry is near 1, Vzz's sign and axis say little."]}, "run_times": {"this_property": ["r²SCAN single point with electric field gradients (48 atoms, 60 k-points): 35 s on 16 vCPUs (AMD EPYC).", "r²SCAN single point (48 atoms, 60 k-points): 39 s on 16 vCPUs (AMD EPYC).", "Together these used 20 vCPU-minutes."]}}